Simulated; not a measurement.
{"formula": "CdZrCl6", "space_group": "P-31m", "property": "refractive index and optical absorption", "method": {"name": "r²SCAN+rVV10 by independent particles, moved to HSE06's gap, without excitons, local fields, phonons or spin–orbit coupling", "program": "dft", "known_error": "In our tests on 54 crystals with direct gaps over 1.2 eV, it missed the refractive index measured below the gap by 3% on average, while Abbe numbers were about a quarter too high, and absorption near the edge was often only half the measured."}, "notes": ["Local fields would lower the index and the absorption most for light polarised perpendicular to its chains.", "The onsets rest on HSE06's gap, which is too narrow in such halides, and leave out excitons, which lower a real edge and so take back part of that error. In our tests on five, that gap lay from 1.5 eV under the measured edge of absorption to 0.3 above it.", "Coordinates of k are in the reciprocal axes of the conventional cell.", "The remaining notes are on the crystal's structure and ground state.", "The gap of a halide in r²SCAN+rVV10 is typically 25 to 35% too narrow, by our tests."], "structure": {"cell": {"a": 6.252, "c": 6.505}, "sites": [["Cd", "1a", 0, 0, 0], ["Zr", "1b", 0, 0, 0.5], ["Cl", "6k", 0.3166, 0, 0.2692]], "relaxed_in": "r²SCAN+rVV10", "starting_structure": "a calculated one from the Alexandria database"}, "values": {"refractive_index_at_long_wavelengths": 1.86, "electronic_permittivity": 3.46, "refractive_index_at_589_nm": 1.91, "refractive_index_at_589_nm_by_polarisation": {"across c": 1.88, "along c": 1.97}, "birefringence_at_long_wavelengths": 0.082, "birefringence_at_589_nm": 0.089, "abbe_number": 25, "onset_of_direct_absorption_at_1_per_μm_eV": 4.78, "onset_above_band_gap_eV": 0.22, "onset_of_direct_absorption_at_10_per_μm_eV": 4.87, "direct_absorption_at_589_nm_per_μm": 0, "efficiency_of_an_ideal_solar_cell_0.5_μm_thick_by_direct_absorption_percent": 0.0}, "ground_state": {"method": "r²SCAN+rVV10", "program": "dft", "energy_above_hull_meV_per_atom": 62, "magnetic_order": "none"}, "notes_on_the_results": {"notes": ["Every transition is moved up by 0.95 eV, which makes the least direct gap 4.56 eV, as in HSE06. That is also its band gap.", "The transition across r²SCAN+rVV10's least direct gap, at a point near k = (0.67, −0.33, 0.01), is forbidden or nearly so: its Kane energy 2|p|²/m is under 0.01 eV. The first transition at that point whose mean Kane energy is 1 eV or more lies 0.83 eV higher.", "Some polarisation reaches 1 per μm at 4.77 eV, and at 4.87 eV all of them do, a spread of 0.10 eV. By axis, it is first reached at 4.77 eV across c and 4.87 eV along c.", "Up to 12 eV, the mean ε₂, smoothed by 0.1 eV, has 5 peaks, of which the lowest in energy and the most prominent are 5.8 at 5.4 eV, 2.1 at 7.1 eV, 4.4 at 8.2 eV and 4.1 at 9.5 eV.", "The remaining notes are on the crystal's structure and ground state.", "The crystal's relaxation began in space group C2/m with 8 atoms in the primitive cell, and ended within 0.03 Å of the higher symmetry of space group P-31m."]}, "run_times": {"this_property": ["HSE06 single point with band energies (8 atoms, 3×3×3 k-mesh, bands at 8 k-points): 16 s on 16 vCPUs (Intel Xeon).", "r²SCAN+rVV10 single point with independent-particle optics (8 atoms, 72 k-points, 36-point k-mesh for the optics, 82 bands, k·p interpolation between the k-points): 48 s on 4 vCPUs (Intel Xeon).", "r²SCAN+rVV10 single point with independent-particle optics (8 atoms, 72 k-points, 1 k-point for the optics, 25 empty bands): 30 s on 4 vCPUs (Intel Xeon).", "Together these used 9.5 vCPU-minutes."]}}